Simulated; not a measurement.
{"formula": "Mg3PtAu2", "space_group": "P4/mmm", "property": "phonon-limited electrical resistivity", "method": {"name": "Harmonic phonons and their coupling to the electrons by linear response in PBEsol, with spin–orbit coupling, and then the Boltzmann equation, whose result our own script scales to the converged plasma energy", "program": "dft", "known_error": "In our tests on 16 heavy metals it gave 0.6 to 1.3 times the measured resistivities, and typically 0.85 times."}, "notes": ["The mesh of phonons stands for a supercell 13 Å wide. The electrons' smearing of 0.4 eV, with which the phonons were calculated, can hide a weak charge-density wave. For the sums over the Fermi surface, the phonons and their coupling were interpolated onto a much denser mesh.", "The resistivity that is given without an axis is the inverse of the conductivity's mean over directions, the mean free path is a mean too, and the plasma energy a root mean square.", "In our tests on 19 superconductors, which were without spin–orbit coupling, λ in PBEsol missed the value inferred from experiment by a factor of 1.4 on average.", "It's in PBEsol since we don't run r²SCAN's linear response with spin–orbit coupling."], "caution": "Some of these results are doubtful; see the notes after them.", "structure": {"cell": {"a": 3.186, "c": 9.939}, "sites": [["Mg", "1a", 0, 0, 0], ["Mg", "2g", 0, 0, 0.3446], ["Pt", "1d", 0.5, 0.5, 0.5], ["Au", "2h", 0.5, 0.5, 0.1731]], "relaxed_in": "r²SCAN", "starting_structure": "a calculated one from the Alexandria database"}, "values": {"resistivity_300K_microohm_cm": 8.6, "resistivity_by_axis_300K_microohm_cm": {"a": 8.1, "c": 9.8}, "resistivity_rise_300K_percent_per_K": 0.34, "resistivity_77K_microohm_cm": 1.9, "resistivity_of_8nm_wire_along_best_of_three_axes_300K_microohm_cm": 17, "current_weighted_mean_free_path_300K_nm": 13, "drude_lifetime_300K_fs": 11, "electronic_thermal_conductivity_by_wiedemann_franz_300K_W_per_m_K": 85, "plasma_energy_eV": 7.2, "plasma_energy_by_axis_eV": {"a": 7.4, "c": 6.6}, "root_mean_square_fermi_speed_1e6_m_per_s": 1.03, "states_of_both_spins_at_fermi_level_per_eV_per_atom": 0.31, "electron_phonon_coupling_lambda": 0.36, "transport_electron_phonon_coupling": 0.41, "phonon_energy_below_which_half_of_the_transport_coupling_lies_meV": 6.9, "phonon_energy_below_which_half_of_the_resistivity_at_77K_lies_meV": 6.6}, "ground_state": {"method": "r²SCAN", "program": "dft", "energy_above_hull_meV_per_atom": 9, "magnetic_order": "none"}, "notes_on_the_results": {"notes": ["The values aren't for the structure given, but for the one to which it relaxes again in PBEsol without spin–orbit coupling, where its volume is 1.1% smaller.", "In μΩ cm, the resistivity is 1207 times the transport coupling, λ_tr, over the square of the plasma energy in eV, times 0.98 for how fully 300 K excites the phonons, and times 0.90 for the rest: the current favours the states that scatter least, and the bands change within kT of the Fermi level. The rise with temperature and the value at 77 K are by Ziman's formula, which at 77 K lay 10 to 80% above the full Boltzmann equation in our tests.", "The wire is a square one along a, the best of three directions at right angles, whose walls scatter every electron diffusely. Wires in other directions may differ: in our two tests on cubic metals, they gave up to 7% more in NiAl, and about twice as much in ReO₃.", "The mean free path isn't scaled to the converged plasma energy, and its convergence with the mesh for the Fermi surface wasn't checked. With an eighth of the points on the mesh for the Fermi surface, the resistivity comes out 2% higher, and changes by up to 3% along single directions, and the wire's differs by 2%. The full mesh's density of states is within 3% of the converged one. The phonons' own mesh wasn't refined. At q = (0, 0, 0.5), q = (0.5, 0, 0.5) and q = (0.5, 0.5, 0.5) in the reciprocal axes of the cell that is given, where a distortion would double the primitive cell, the phonons are merely interpolated, so an instability there could be missed."]}, "run_times": {"this_property": ["PBEsol single point, 2 runs (6 atoms): 4 s (100 k-points) and 11 s (864 k-points) on 4 vCPUs (Intel Xeon).", "PBEsol relaxation, 2 runs (6 atoms): 11 s (864 k-points, 4 steps) and 14 s (384 k-points, 6 steps) on 4 vCPUs (Intel Xeon).", "PBEsol+SOC DFPT electron–phonon coupling with its ground state, Boltzmann resistivity and Eliashberg equations (6 atoms, 432 k-points, 16-point q-mesh, 8,192-point fine k- and q-mesh): 79 min on 60 vCPUs (Intel Xeon).", "Together these used 79 vCPU-hours."]}}